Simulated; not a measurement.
{"formula": "GeS2", "space_group": "P2_1/c", "property": "the band gap in the modified Becke–Johnson potential, a semilocal stand-in for a hybrid", "method": {"name": "the mBJ potential, starting from the crystal as relaxed in r²SCAN+rVV10", "program": "VASP 6.6.1", "run_in": "mBJ", "in_general": "Tran and Blaha's potential (2009) is made for gaps. It is self-consistent on the ground state's structure and magnetic order, without spin–orbit coupling. In our tests against measured gaps, it erred by 0.2 eV without bias for 29 common s–p semiconductors, where r²SCAN was 0.55 too low. mBJ averaged 0.7 too low for wide-gap insulators, 0.4 for empty d shells and 1.3 for copper(I). Open d shells can be far off. VASP gives the potential and its levels, and our own scripts find the band edges.", "caveats": ["The authors of mBJ fitted its two parameters to the measured band gaps of 23 solids, and this crystal may have been among them."]}, "structure": {"cell": {"a": 6.719, "b": 16.122, "c": 11.445, "beta": 90.79}, "sites": [["Ge", "4e", 0.1576, 0.1527, 0.279], ["Ge", "4e", 0.1734, 0.6925, 0.7761], ["Ge", "4e", 0.329, 0.1516, 0.7208], ["Ge", "4e", 0.3399, 0.5026, 0.7045], ["S", "4e", 0.0731, 0.1691, 0.5998], ["S", "4e", 0.1686, 0.6772, 0.2133], ["S", "4e", 0.1763, 0.6091, 0.622], ["S", "4e", 0.2213, 0.0364, 0.3779], ["S", "4e", 0.2727, 0.1129, 0.1053], ["S", "4e", 0.3293, 0.2442, 0.8633], ["S", "4e", 0.3332, 0.0257, 0.8006], ["S", "4e", 0.4202, 0.6677, 0.9019]], "relaxed_in": "r²SCAN+rVV10", "starting_structure": "a measured one from the Crystallography Open Database"}, "values": {"band_gap_in_mBJ_in_eV": 3.33, "excess_of_the_least_direct_gap_over_the_band_gap_in_mBJ_in_eV": 0}, "notes_on_the_results": {"notes": ["Band gap in mBJ, by VASP, on the structure that r²SCAN+rVV10 gave: 3.33 eV, direct, at Γ.", "The potential's strength c, which follows from the cell's mean of |∇ρ|/ρ, is 1.29. Becke and Johnson's own potential has c = 1.", "Band gap in r²SCAN+rVV10 itself, by our DFT code in the ground state: 2.72 eV, direct, at a point near k = (0, 0, 0.11). Here k is in the reciprocal axes of the conventional cell."]}, "run_times": {"this_calculation": ["VASP, mBJ ground state and band-edge search (48 atoms, 8 k-points): 64 min on 16 vCPUs (AMD EPYC)."]}}